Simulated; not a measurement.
{"formula": "Sn2SbSe", "space_group": "P4/mmm", "property": "Mössbauer parameters", "of": {"nucleus": "119Sn"}, "method": {"name": "r²SCAN+rVV10", "program": "dft", "known_error": "In our tests its isomer shifts missed 27 measured ones by 0.12 mm/s on average, and its splittings were typically a quarter off, and too large for tin(II)."}, "notes": ["The parameters are for atoms at rest. Velocities are for the γ ray of 23.87 keV. The splitting has the sign of eQVzz, for the excited level's tabulated quadrupole moment Q of −132 mb (Stone, IAEA, INDC(NDS)-0833, 2021). A site's number counts its element's sites in the structure's order.", "The isomer shift is against CaSnO₃ or SnO₂, from the density at the nucleus by a straight line that is fitted to the measured shifts of 27 sites. How well it ranks similar crystals hasn't been tested.", "Spin–orbit coupling is left out, which can move the gradients at and beside Sn and Sb. In our tests it moved some heavy elements' by next to nothing, and Bi's in Bi₂Se₃ by over half."], "structure": {"cell": {"a": 4.25, "c": 6.096}, "sites": [["Sn", "1a", 0, 0, 0], ["Sn", "1d", 0.5, 0.5, 0.5], ["Sb", "1b", 0, 0, 0.5], ["Se", "1c", 0.5, 0.5, 0]], "relaxed_in": "r²SCAN+rVV10", "starting_structure": "a calculated one from the Open Quantum Materials Database"}, "values": {"sites": {"Sn1": {"isomer_shift_mm_per_s": 3.3, "quadrupole_splitting_mm_per_s": 1.56, "Vzz_1e21_V_per_m2": -18.8, "asymmetry": 0, "Vzz_axis": "along c (towards a neighbouring Sb)"}, "Sn2": {"isomer_shift_mm_per_s": 2.74, "quadrupole_splitting_mm_per_s": -1.59, "Vzz_1e21_V_per_m2": 19.2, "asymmetry": 0, "Vzz_axis": "along c (towards a neighbouring Se)"}}, "mean_isomer_shift_mm_per_s": 3.02}, "ground_state": {"method": "r²SCAN+rVV10", "program": "dft", "energy_above_hull_meV_per_atom": 46, "magnetic_order": "none"}, "notes_on_the_results": {"notes": ["By Löwdin's projections, Sn1's valence shell holds 1.79 s and 1.93 p electrons, of which the p orbital along the axis of Vzz holds 0.78 electrons, and the two across it 0.58 each on average; Sn2's valence shell holds 1.65 s and 2.18 p electrons, of which the p orbital along the axis of Vzz holds 0.60 electrons, and the two across it 0.79 each on average. These counts move charge from anions to cations, so they compare only between sites with like neighbours, and to about 0.03 electron. In our tests an imbalance of under 0.2 electron followed the gradient poorly. In a few test crystals an s electron was worth about +3.6 mm/s of shift, and a p electron −0.4."]}, "run_times": {"this_property": ["r²SCAN+rVV10 single point with electric field gradients, 2 runs (4 atoms): 10 s (8,788 k-points) and 17 s (3,528 k-points) on 16 vCPUs.", "r²SCAN+rVV10 single point (4 atoms, 1,936 k-points): 28 s on 4 vCPUs (Intel Xeon).", "Together these used 9.1 vCPU-minutes."]}}